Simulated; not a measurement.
{"material": "amorphous SiO₂/largely crystalline HfO₂ with an oxide layer of 75% Zr and 25% Gd", "family": "dipole layers between amorphous silica and largely crystalline hafnia", "design": {"dopant": "Gd", "codopant": "Zr", "share": 75}, "added_cations_1e14_per_cm2": {"Gd": 1.81, "Zr": 5.44}, "method": "Learned potentials made this structure. NEP89 quenched the two films, and PET-MAD relaxed them, and then, with every mass set to 25 u, melted the middle of the stack at 5000 K, held it at 3200 K for 4.5 ps, cooled it to 1400 K in 9 ps and then to 100 K, and relaxed it. r²SCAN in VASP at 420 eV (PAW, Γ point, dipole correction) then relaxed it for up to 12 steps, towards 0.12 eV/Å. Atoms tagged 0 stayed where the potentials put them, and those tagged 2 moved as one body. A threshold shift is the vacuum step of a blank, which is the same stack with a layer of HfO₂, less this stack's. The learned potential is poor for open 4f shells, so it melted Y in place of Gd, and only the DFT relaxation tells the two apart. There Gd is trivalent, with its 4f electrons held in the core, so their levels are left out of the gap. Our DFT code has no PAW file of Eu, Gd or Yb with 4f in the core, so VASP calculated these cells. The undoped ones are our DFT code's.", "check_against_measurements": "This method missed its check: for six elements, differences between mean shifts were 0.32 V off, where 0.25 was allowed and predicting no change gives 0.44. That supports a large change's direction, and not its size. The other quantities are unchecked. Measured with Gd alone, in other stacks: about −0.35 V from a cap of unknown dose, though +0.11 V without the gate's silicon overlayer (Caraveo-Frescas et al., Applied Physics Letters, 2012). No measured shift was compared for Zr.", "limits": "There is no silicon channel, gate metal or fixed charge, and the layer was put at the interface by hand. The potentials have no explicit long-range electrostatics. PET-MAD's energies favour large dipoles more than r²SCAN's do, so it probably exaggerates differences between layers. The slab's free faces can set its gap. The melt's height is fixed by an assumed volume for each oxide, which the added thickness mostly repeats.", "note": "This is one small glass. Its step scatters from glass to glass by 0.6 to 1.2 V, depending on the layer, so only the mean of many is a prediction. A state's shares are of its weight inside VASP's PAW spheres, and another division would give other shares.", "zero_of_the_shifts": "The blank only adds HfO₂ to HfO₂, which should shift nothing, yet its vacuum step lies 0.26 ± 0.05 V from that of the stack with no layer, for an unknown cause. So the zero of these shifts is unsure by about that much, and those from the blank were mostly more negative than the measured ones. This layer's mean shift is negative from the blank and positive from the stack with no layer, so the calculation doesn't show which way it moves a threshold.", "threshold_shift_of_all_cells_V": {"mean": -0.094, "standard_error": 0.072, "cells": 128, "mean_from_the_stack_with_no_layer": 0.171}, "r2SCAN": {"vacuum_step_hafnia_less_silica_eV": -1.583, "slab_gap_eV": 4.504, "highest_filled_state_shares": {"O": 0.95, "Si": 0.0, "Hf": 0.05, "Zr": 0.0, "Gd": 0.0}, "lowest_empty_state_shares": {"O": 0.14, "Si": 0.0, "Hf": 0.21, "Zr": 0.6, "Gd": 0.04}, "threshold_shift_V": 0.556, "largest_force_left_eV_per_angstrom": 0.19, "dopants": {"Gd": {"effective_coordination_number": 5.21, "oxygen_bond_angstrom": 2.274, "share_of_its_oxygens_on_Si": 0.09, "share_of_its_oxygens_on_Hf": 0.73}, "Zr": {"effective_coordination_number": 4.68, "oxygen_bond_angstrom": 2.053, "share_of_its_oxygens_on_Si": 0.32, "share_of_its_oxygens_on_Hf": 0.61}}, "Si_O_Si_bridges": 44, "oxygens_on_one_Si": 8, "O_O_bonds": 0}, "structure_from_the_learned_potentials": {"cell_angstrom": [10.5, 10.5, 29.0], "elements": "O Si O Si O O O O O O Si O Si O O O O Si O Si O O O Si O O Si O O O O Si Si Si O O Si O Si O O O O O O O Si Si Si O Si O Si Si O Si O O O O Si O Si Si O O O O O O Si O O Hf O O O O O O O Hf O O Hf O O Hf Hf Hf Hf O O O O O Hf O O O O O Hf O Hf Hf Hf O Hf O Hf Hf O O O Hf O Hf Hf O O O O Hf O O O O O O Hf O O Hf O O Hf O O Hf Hf O O O O O O O O Zr Gd Zr O O O Zr Zr O Zr O Zr O O Gd O O O", "tags": "10001100010110110101101110011001111100011100111000100111100001000000010011211212221112221112221121211221212112211211211221221222211222112112221111111111111111111111111", "positions_angstrom": [[9.84, 4.108, 12.348], [8.499, 0.38, 6.405], [6.005, 5.307, 7.997], [9.253, 5.872, 6.94], [5.868, 1.989, 11.914], [6.845, 3.601, 9.998], [2.183, 1.842, 8.186], [8.112, 10.235, 7.848], [0.698, 2.908, 6.265], [6.517, 9.217, 9.724], [9.8, 2.844, 7.112], [8.24, 5.981, 10.456], [0.93, 1.653, 9.324], [5.594, 0.103, 7.379], [0.708, 2.594, 10.67], [0.918, 0.167, 9.999], [1.512, 9.627, 7.854], [7.509, 8.985, 11.045], [10.091, 1.973, 8.449], [9.301, 7.051, 9.817], [4.288, 4.173, 9.695], [7.318, 10.379, 5.393], [6.78, 1.154, 9.552], [4.06, 5.089, 11.046], [7.707, 10.065, 12.233], [7.854, 5.862, 6.108], [1.434, 7.113, 6.091], [8.58, 2.11, 11.364], [2.936, 8.77, 9.718], [1.994, 0.681, 5.825], [9.397, 4.352, 7.479], [2.155, 9.86, 10.683], [10.086, 2.538, 11.894], [8.748, 4.688, 13.366], [0.1, 3.163, 16.692], [8.187, 5.796, 16.59], [5.011, 2.874, 6.19], [5.503, 6.865, 5.89], [4.252, 7.87, 5.898], [8.928, 8.533, 10.348], [1.083, 6.665, 12.943], [3.119, 0.572, 11.116], [9.069, 6.907, 8.203], [4.816, 9.271, 5.182], [0.335, 6.784, 10.337], [2.81, 6.17, 11.02], [6.99, 6.137, 11.492], [2.5, 8.381, 8.246], [2.096, 2.129, 6.581], [8.59, 2.023, 6.383], [1.518, 7.09, 11.428], [5.71, 4.23, 5.609], [5.738, 3.947, 8.873], [0.028, 7.272, 14.01], [7.332, 5.133, 12.746], [7.041, 2.153, 10.791], [9.399, 6.046, 14.063], [1.685, 7.072, 7.71], [0.053, 6.23, 5.972], [9.991, 10.393, 6.099], [1.025, 9.971, 6.324], [6.98, 7.692, 11.874], [6.66, 10.376, 8.56], [6.28, 5.552, 6.396], [3.852, 8.416, 7.364], [5.303, 1.534, 5.308], [3.381, 3.003, 6.156], [5.571, 2.79, 7.735], [1.128, 8.597, 5.496], [3.875, 4.167, 12.391], [5.718, 0.02, 5.755], [2.946, 6.941, 5.405], [1.247, 0.176, 20.059], [6.564, 1.647, 19.654], [6.484, 9.272, 21.998], [8.283, 2.705, 19.762], [5.834, 5.777, 17.918], [6.481, 4.025, 22.0], [1.293, 5.324, 20.092], [8.234, 3.699, 23.811], [8.233, 8.95, 23.811], [4.731, 5.139, 22.293], [4.777, 2.692, 19.96], [4.578, 7.911, 19.745], [1.15, 9.618, 18.24], [9.982, 9.273, 21.995], [1.24, 1.257, 23.758], [8.232, 10.388, 22.285], [5.086, 9.772, 14.898], [3.028, 1.509, 19.656], [10.164, 6.675, 19.631], [9.985, 1.298, 21.804], [4.734, 1.257, 23.758], [2.98, 4.026, 22.0], [2.898, 2.436, 14.121], [6.436, 8.504, 14.356], [4.734, 10.387, 22.286], [6.475, 0.272, 18.104], [1.231, 3.697, 23.818], [8.067, 8.964, 16.236], [4.802, 8.788, 16.614], [6.483, 6.549, 21.808], [2.982, 7.803, 23.39], [8.254, 5.944, 20.026], [2.982, 2.55, 23.385], [1.471, 4.018, 18.084], [9.983, 2.552, 23.386], [9.825, 8.338, 18.491], [2.528, 6.592, 16.344], [1.228, 8.95, 23.812], [1.232, 5.137, 22.293], [8.283, 9.613, 18.095], [4.787, 0.204, 20.177], [2.985, 1.303, 21.798], [8.19, 0.088, 20.13], [2.843, 6.832, 19.706], [4.728, 3.697, 23.814], [6.354, 6.615, 19.666], [4.882, 9.474, 18.518], [9.986, 4.022, 21.999], [8.226, 1.26, 23.755], [4.732, 5.329, 20.167], [1.239, 6.509, 23.762], [1.231, 10.389, 22.285], [6.814, 8.205, 18.523], [2.987, 6.553, 21.806], [2.981, 9.277, 22.003], [9.982, 6.549, 21.808], [8.234, 6.509, 23.764], [6.413, 0.671, 14.95], [4.795, 4.078, 18.449], [6.481, 1.299, 21.799], [4.734, 8.946, 23.811], [6.484, 7.801, 23.39], [3.109, 0.024, 18.283], [0.16, 5.633, 17.878], [9.983, 7.805, 23.387], [4.028, 6.344, 15.157], [2.392, 7.986, 17.82], [6.481, 2.552, 23.383], [8.234, 5.139, 22.291], [4.733, 6.506, 23.768], [3.047, 5.491, 18.084], [1.131, 2.657, 19.512], [1.246, 7.946, 20.037], [1.145, 0.046, 16.315], [8.626, 3.79, 14.719], [3.172, 2.878, 18.002], [3.924, 10.439, 13.534], [9.866, 1.582, 19.762], [7.049, 2.546, 15.848], [8.138, 9.819, 14.263], [1.649, 8.712, 11.724], [9.863, 0.438, 18.112], [8.967, 0.954, 15.272], [9.84, 5.159, 16.053], [3.657, 4.254, 14.507], [9.783, 8.659, 13.84], [3.957, 1.629, 12.547], [2.027, 4.673, 15.874], [0.345, 1.518, 15.305], [6.342, 2.917, 17.915], [0.137, 1.748, 13.206], [6.558, 7.193, 16.277], [0.665, 7.01, 15.498], [5.289, 3.67, 15.323], [5.462, 5.892, 11.088]]}, "structure_after_r2SCAN": {"cell_angstrom": [10.5, 10.5, 29.0], "elements": "O Si O Si O O O O O O Si O Si O O O O Si O Si O O O Si O O Si O O O O Si Si Si O O Si O Si O O O O O O O Si Si Si O Si O Si Si O Si O O O O Si O Si Si O O O O O O Si O O Hf O O O O O O O Hf O O Hf O O Hf Hf Hf Hf O O O O O Hf O O O O O Hf O Hf Hf Hf O Hf O Hf Hf O O O Hf O Hf Hf O O O O Hf O O O O O O Hf O O Hf O O Hf O O Hf Hf O O O O O O O O Zr Gd Zr O O O Zr Zr O Zr O Zr O O Gd O O O", "tags": "10001100010110110101101110011001111100011100111000100111100001000000010011211212221112221112221121211221212112211211211221221222211222112112221111111111111111111111111", "positions_angstrom": [[9.881, 4.142, 12.304], [8.499, 0.38, 6.405], [6.005, 5.307, 7.997], [9.253, 5.872, 6.94], [5.978, 2.047, 11.914], [6.89, 3.602, 9.956], [2.183, 1.842, 8.186], [8.112, 10.235, 7.848], [0.698, 2.908, 6.265], [6.488, 9.181, 9.662], [9.8, 2.844, 7.112], [8.354, 5.959, 10.465], [0.936, 1.648, 9.315], [5.594, 0.103, 7.379], [0.768, 2.619, 10.648], [0.858, 0.158, 9.998], [1.512, 9.627, 7.854], [7.51, 8.968, 10.945], [10.091, 1.973, 8.449], [9.361, 7.066, 9.787], [4.288, 4.137, 9.676], [7.318, 10.379, 5.393], [6.809, 1.136, 9.566], [4.093, 5.107, 10.99], [7.684, 10.108, 12.067], [7.854, 5.862, 6.108], [1.434, 7.113, 6.091], [8.658, 2.129, 11.338], [2.928, 8.773, 9.715], [1.994, 0.681, 5.825], [9.397, 4.352, 7.479], [2.147, 9.897, 10.648], [10.158, 2.574, 11.868], [8.745, 4.723, 13.267], [0.205, 3.163, 16.614], [8.507, 5.942, 16.616], [5.011, 2.874, 6.19], [5.503, 6.865, 5.89], [4.252, 7.87, 5.898], [8.943, 8.542, 10.286], [1.054, 6.627, 12.797], [3.097, 0.672, 10.922], [9.069, 6.907, 8.203], [4.816, 9.271, 5.182], [0.416, 6.862, 10.234], [2.872, 6.205, 10.95], [7.025, 6.12, 11.397], [2.5, 8.381, 8.246], [2.096, 2.129, 6.581], [8.59, 2.023, 6.383], [1.583, 7.131, 11.346], [5.71, 4.23, 5.609], [5.738, 3.947, 8.873], [0.003, 7.314, 13.816], [7.3, 5.102, 12.663], [7.124, 2.165, 10.761], [9.335, 6.121, 13.933], [1.685, 7.072, 7.71], [0.053, 6.23, 5.972], [9.991, 10.393, 6.099], [1.025, 9.971, 6.324], [7.014, 7.671, 11.778], [6.66, 10.376, 8.56], [6.28, 5.552, 6.396], [3.852, 8.416, 7.364], [5.303, 1.534, 5.308], [3.381, 3.003, 6.156], [5.571, 2.79, 7.735], [1.128, 8.597, 5.496], [3.932, 4.198, 12.333], [5.718, 0.02, 5.755], [2.946, 6.941, 5.405], [1.448, 0.188, 19.714], [6.798, 1.719, 19.324], [6.727, 9.317, 21.617], [8.522, 2.742, 19.526], [6.036, 5.837, 17.574], [6.724, 4.071, 21.619], [1.529, 5.347, 19.751], [8.477, 3.744, 23.43], [8.477, 8.996, 23.43], [4.975, 5.185, 21.912], [4.991, 2.716, 19.486], [4.809, 7.938, 19.388], [1.384, 9.593, 17.977], [10.225, 9.319, 21.614], [1.483, 1.302, 23.377], [8.475, 10.434, 21.904], [5.107, 9.645, 14.581], [3.276, 1.554, 19.292], [10.392, 6.73, 19.289], [10.229, 1.344, 21.423], [4.977, 1.302, 23.376], [3.223, 4.072, 21.619], [3.159, 2.346, 14.041], [6.561, 8.489, 14.106], [4.977, 10.432, 21.905], [6.716, 0.36, 17.74], [1.474, 3.742, 23.437], [8.278, 8.965, 15.963], [5.01, 8.765, 16.353], [6.726, 6.595, 21.427], [3.225, 7.848, 23.009], [8.494, 5.982, 19.684], [3.225, 2.596, 23.004], [1.684, 4.051, 17.875], [10.226, 2.598, 23.005], [10.036, 8.416, 18.222], [2.512, 6.614, 16.063], [1.471, 8.996, 23.431], [1.476, 5.183, 21.912], [8.511, 9.683, 17.793], [5.054, 0.25, 19.829], [3.228, 1.349, 21.417], [8.442, 0.124, 19.758], [3.119, 6.83, 19.337], [4.972, 3.742, 23.433], [6.575, 6.629, 19.314], [5.148, 9.514, 18.206], [10.229, 4.068, 21.618], [8.469, 1.306, 23.374], [4.95, 5.357, 19.778], [1.482, 6.555, 23.381], [1.474, 10.435, 21.904], [7.052, 8.277, 18.249], [3.23, 6.598, 21.425], [3.224, 9.323, 21.622], [10.225, 6.594, 21.427], [8.478, 6.554, 23.382], [6.349, 0.605, 14.716], [5.033, 4.098, 17.906], [6.724, 1.345, 21.418], [4.977, 8.992, 23.43], [6.727, 7.846, 23.009], [3.345, 0.03, 17.978], [0.517, 5.758, 17.56], [10.226, 7.851, 23.006], [3.92, 6.377, 14.784], [2.615, 8.016, 17.478], [6.724, 2.597, 23.002], [8.478, 5.184, 21.91], [4.976, 6.552, 23.386], [3.255, 5.507, 17.706], [1.402, 2.682, 19.294], [1.509, 7.955, 19.669], [1.326, -0.051, 16.018], [8.617, 3.85, 14.634], [3.317, 2.9, 17.656], [3.994, 10.301, 13.168], [10.109, 1.646, 19.396], [7.087, 2.456, 15.632], [8.174, 9.862, 14.057], [1.712, 8.744, 11.726], [10.094, 0.508, 17.717], [8.939, 0.992, 15.138], [9.994, 5.158, 15.874], [3.692, 4.237, 14.436], [9.802, 8.708, 13.569], [4.048, 1.6, 12.39], [2.015, 4.668, 15.584], [0.357, 1.469, 15.285], [6.716, 3.014, 17.684], [0.212, 1.81, 13.199], [6.817, 7.219, 16.007], [0.661, 7.072, 15.288], [5.204, 3.819, 15.658], [5.511, 5.888, 10.947]]}, "run_times": ["melt and quench of 2 cells with the learned potential PET-MAD, 64 runs (167 atoms): 2,199 to 8,080 s each on 4 vCPUs (AMD EPYC, Intel Xeon).", "r²SCAN relaxation in VASP, 128 runs (167 atoms): 835 to 5,429 s each on 16 vCPUs (AMD EPYC, Intel Xeon).", "HSE06 single point in VASP, 4 runs (167 atoms): 1,705 to 3,071 s each on 16 vCPUs (AMD EPYC, Intel Xeon)."]}